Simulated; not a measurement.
{"formula": "Ag2In2Te3S", "space_group": "C2", "property": "self-trapping of a carrier as a small polaron", "of": {"carrier": "electron"}, "method": {"name": "r²SCAN+rVV10 supercell at one k-point, searched from several distortions in PBEsol, with the carrier's self-interaction avoided by taking its energy from an orbital of the distorted, neutral cell and its forces from a run with a twentieth of it", "program": "VASP 6.6.1, with our DFT code for the permittivities", "known_error": "In 34 cases in oxides and halides, of which only three were free holes, it agreed with measurement on whether a carrier traps itself."}, "notes": ["A starting distortion around a single atom was calculated for In, and for no other element.", "Only a few of the crystal's bonds and sites were distorted, so a trap elsewhere isn't ruled out.", "The values leave out spin–orbit coupling.", "The remaining notes are on the crystal's structure and ground state.", "r²SCAN+rVV10 puts Cu's and Ag's filled d levels too high, so such a compound's gap is typically 0.6 to 1.1 eV too narrow, and can close.", "With spin–orbit coupling a gap in r²SCAN+rVV10 is usually too narrow, so it needn't be nearer the real one than the gap without."], "structure": {"cell": {"a": 13.753, "b": 6.366, "c": 6.272, "beta": 116.12}, "sites": [["Ag", "4c", 0.1113, 0, 0.8247], ["In", "4c", 0.1216, 0.4691, 0.3816], ["Te", "2a", 0, 0.735, 0], ["Te", "4c", 0.248, 0.2225, 0.2353], ["S", "2b", 0, 0.2532, 0.5]], "relaxed_in": "r²SCAN+rVV10", "starting_structure": "a calculated one, made by putting other elements into a structure from the Materials Project or the Crystallography Open Database and relaxing it with the learned potential PET-OMat"}, "values": {"trapping_energy_eV": 0.0}, "ground_state": {"method": "r²SCAN+rVV10", "program": "our DFT code", "energy_above_hull_meV_per_atom": 22, "magnetic_order": "none"}, "notes_on_the_results": {"notes": ["The supercell has 48 atoms, and its images lie 11.8 Å apart. In that cell, at one mean-value k-point, away from Γ, VASP relaxed two starting distortions with PBEsol, in which none bound the electron, and then the likeliest of them with r²SCAN+rVV10. In r²SCAN+rVV10, at that k-point, the undistorted cell's lowest empty orbital is 40% on Te, 30% on In, 16% on Ag and 14% on S, counting only what lies within spheres about the atoms, which would miss much of it if it is s-like.", "No self-trapped electron was found. From the likeliest starting structure it spread too far to count as localised in both functionals, even when the forces that it exerts on the atoms were artificially increased. So the trapping energy is given as 0. A large polaron, wider than the cell, isn't ruled out."]}, "run_times": {"this_property": ["Our DFT code, r²SCAN single point, 2 runs (8 atoms): 9 s (36 k-points) and 50 s (147 k-points) on 4 vCPUs.", "Our DFT code, r²SCAN single point with band energies, 2 runs (8 atoms, 96 k-points): 18 s (bands at 5 k-points) and 88 s (bands at 141 k-points) on 4 vCPUs (Intel Xeon).", "Our DFT code, r²SCAN DFPT Γ-point phonons, permittivity and Born charges with their ground state (8 atoms, 147 k-points, further k-points of its own for the field's response): 9.1 min on 4 vCPUs (Intel Xeon 6975P-C).", "pydefect, finite-size charge corrections: 2 s on 4 vCPUs (AMD EPYC)."]}}